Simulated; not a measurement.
{"material": "A free film of tetragonal (P4₂/nmc) HfO2 with (100) faces, 7 layers of cations thick, at its crystal's own lattice, bare", "series": ["A free film of tetragonal (P4₂/nmc) HfO2 with (100) faces, at its crystal's own lattice, bare. What changes is the thickness.", "A free film of HfO2 with faces that come from the fluorite cube's {110}, 7 layers of cations thick, at its crystal's own lattice, bare. What changes is the phase and its face.", "A free film of a compound in the phase tetragonal (P4₂/nmc) with (100) faces, 7 layers of cations thick, at its crystal's own lattice, bare. What changes is the compound."], "method": "Plane-wave PAW DFT in VASP 6.6.1, with static nuclei and a 600 eV cutoff, on a neutral periodic film of Hf14O28 with 14 Å of vacuum and a dipole correction. It was cut from the crystal's r²SCAN+rVV10 structure (indexed on a cell of 3.565, 3.565 and 5.157 Å at 90.0°, 90.0° and 90.0°), with a face of 5.157 × 7.131 Å at 90.0°. Energies are on a 2×1 k-mesh that is shifted off Γ. Levels are on a 2×2 one with Γ, which can miss a band's edge, and so are HSE06's energies, as differences from r²SCAN+rVV10's. One-shot HSE06 is HSE06's energy and levels on r²SCAN+rVV10's orbitals, without self-consistency. There is no vibrational energy, substrate or electrode. The learned potential PET-MAD, with an electrostatic term of ours, relaxed 205 arrangements of a face on 1 cut between the layers of cations, with the inside held, and then 26 whole films. It also relaxed 7 starts made from the forms that like films take at another thickness or strain, in a smaller cell or in a like compound. With steps from PET-MAD, r²SCAN+rVV10 relaxed 3 structures, and this is the lowest that keeps the phase. The others ended +0.00 and +0.71 eV from it. One that only DFT keeps may have little or no barrier against leaving its phase. No larger cell was searched, and no other phase unless this film or a like one fell into it. Every atom was free, with no symmetry. The other functionals' values are single points on that structure and on its crystal's. By our own marks, a film keeps its phase if at most a twentieth of its middle layers' bonds break, as few are new, and as vectors they lie within 0.3 Å of the crystal's on average, and keep 40% of the differences between their lengths. A bond that moves by over 1.2 Å counts as broken.", "known_errors": ["r²SCAN+rVV10's bare surface energies, as means over Wulff shapes, against 17 measured on oxides, nearly all by calorimetry on powders: 28% off on average (our mark is 25%), and 7 are too large in size; the changes between them are 79% off (mark 50%), and 37 of 49 go the right way. This missed our marks. The measurements disagree too: monoclinic ZrO2 has 3.45 J/m² by its heat of solution (Radha et al., 2009), and 1.93 by that of adsorbing water (Drazin and Castro, 2015).", "r²SCAN+rVV10's shifts of the outer atoms, against 18 from diffraction on TiO2, Al2O3, MgO and ZnO: 64% off on average (our mark is 40%), and 12 are too large in size; 16 of 18 have the right sign. This missed our marks.", "The crystals' ionisation energies in HSE06, one-shot or self-consistent, against 9 from photoemission on oxides and GaN: 7% off on average (our mark is 10%), and 3 are too large in size; the changes between them are 71% off (mark 50%), and 24 of 27 go the right way. This missed our marks.", "A search with twice the effort, from another seed, found a lower form, by over 0.02 J/m², in 0 of 40 bare films that keep their phase. The largest gain was 0.00 J/m², or 0% of their mean surface energy.", "The records give the forms so found, but a film with no such start may have missed as much.", "In PBEsol, Quantum ESPRESSO's energies for each area differ from VASP's by 1.1% on average, in 82 of our bare films.", "On average over the 348 of our bare HfO2 films that had both, one-shot HSE06 differs from self-consistent HSE06 by 0.3% in the energy for each area, +0.05 eV (+0.6%) in the ionisation energy and +0.13 eV (+2.5%) in the gap.", "Another code, our DFT code, with its own PAW files, puts the polar, antipolar and tetragonal crystals' r²SCAN+rVV10 energies over the monoclinic's within 2.1 meV per cation of VASP's, and within 3.5%."], "thickness_at_the_crystal's_density_nm": 1.25, "r²SCAN+rVV10_phase": "Of the 80 bonds that its middle has as cut, it has broken 4, and it has made 0 new. As vectors they lie 0.24 Å from the crystal's, and have 105% of the differences between their lengths. The coordination there is 6.4. So it keeps its phase.", "energies": {"about": "The film's energy over that of its crystal, for the area of its two faces, so it's their mean.", "surface_energy_J_per_m2": {"r²SCAN+rVV10": 1.85, "r²SCAN": 1.583, "PBEsol": 1.463, "LDA": 1.703, "one-shot HSE06": 1.442, "HSE06": 1.437, "spread_as_percent_of_the_main_value": 22}, "the_compound's_usual_phase": "monoclinic (P2₁/c)", "the_film's_energy_over_that_phase's_crystal_meV_per_cation": {"r²SCAN+rVV10": 734.3, "r²SCAN": 666.5, "PBEsol": 614.5, "LDA": 673.0, "one-shot HSE06": 628.4, "HSE06": 625.9}, "its_own_crystal's_part_of_that_meV_per_cation": {"r²SCAN+rVV10": 127.8, "r²SCAN": 147.5, "PBEsol": 134.8, "LDA": 114.6, "one-shot HSE06": 155.5, "HSE06": 154.7}}, "r²SCAN+rVV10_stress": {"about": "The film's stress beyond its crystal's, as the mean of its two faces. It's positive where a face would shrink, and x is along the cell's first axis.", "surface_stress_N_per_m": {"xx": -2.61, "yy": 8.11, "xy": -0.03}}, "levels_eV": {"the_top's_vacuum_over_the_bottom's": {"r²SCAN+rVV10": 0.0, "r²SCAN": 0.0, "PBEsol": 0.0, "LDA": 0.0, "HSE06": 0.0}, "about_the_edges": "Against the vacuum beside each face. The film's own edges are its last filled and first empty levels, wherever in the film they lie. The crystal's edges are those of the bulk, placed by the mean potential at the middle layers' cations, so they leave out surface states and confinement.", "the_film's_own_edges": {"r²SCAN+rVV10": {"top": {"ionisation_energy": 5.66, "electron_affinity": 1.6}, "bottom": {"ionisation_energy": 5.66, "electron_affinity": 1.6}, "gap": 4.06}, "one-shot HSE06": {"top": {"ionisation_energy": 6.42, "electron_affinity": 1.28}, "bottom": {"ionisation_energy": 6.42, "electron_affinity": 1.28}, "gap": 5.14}, "HSE06": {"top": {"ionisation_energy": 6.34, "electron_affinity": 1.35}, "bottom": {"ionisation_energy": 6.35, "electron_affinity": 1.36}, "gap": 4.99}}, "the_crystal's_edges": {"r²SCAN+rVV10": {"top": {"ionisation_energy": 6.18, "electron_affinity": 1.01}, "bottom": {"ionisation_energy": 6.19, "electron_affinity": 1.01}, "gap": 5.17}, "one-shot HSE06": {"top": {"ionisation_energy": 6.89, "electron_affinity": 0.55}, "bottom": {"ionisation_energy": 6.89, "electron_affinity": 0.55}, "gap": 6.34}, "HSE06": {"top": {"ionisation_energy": 6.83, "electron_affinity": 0.59}, "bottom": {"ionisation_energy": 6.84, "electron_affinity": 0.6}, "gap": 6.24}}}, "r²SCAN+rVV10_structure": {"about": "Coordinations are Hoppe's effective ones, with their weighted bond lengths. An anion's charge is Bader's, with its hydrogens'. A face's anions are those down to 1.2 Å under its outer layer of cations.", "space_group_within_0.05_A": "Pmm2", "its_cut_leaves_two_like_faces": true, "the_crystal": {"coordination": 6.8, "bond_A": 2.143, "bader_charge_e": 2.67, "anions": ["8 O on 4 cations at 2.21 Å, -1.34 e"]}, "layers_of_cations_from_the_top": {"coordination": [5.7, 6.7, 6.0, 7.3, 6.0, 6.7, 5.7], "bond_A": [2.105, 2.14, 2.101, 2.165, 2.101, 2.14, 2.105], "bader_charge_e": [2.6, 2.65, 2.65, 2.69, 2.65, 2.65, 2.6]}, "spacings_between_them_A": [1.255, 2.218, 1.675, 1.674, 2.218, 1.255], "their_changes_from_the_crystal's_percent": [-29.6, 24.4, -6.1, -6.1, 24.4, -29.6], "each_face's_anions_and_any_foreign_ones_inside": {"top": ["4 O on 3 cations at 2.14 Å, -1.32 e"], "bottom": ["4 O on 3 cations at 2.14 Å, -1.32 e"]}, "cell_A": [[5.157, 0.0, 0.0], [0.0, 7.131, 0.0], [0.0, 0.0, 25.0]], "fractional_positions": {"O": "0.2294 0.2503 0.7194; 0.2294 0.7503 0.7194; 0.7008 0.7505 0.7170; 0.7008 0.2505 0.7170; 0.1904 0.0003 0.6453; 0.1904 0.5003 0.6453; 0.7000 0.0005 0.6443; 0.7000 0.5005 0.6443; 0.8562 0.7506 0.5738; 0.8562 0.2506 0.5738; 0.3607 0.2503 0.5671; 0.3607 0.7503 0.5671; 0.7699 0.5007 0.5000; 0.7699 0.0006 0.5000; 0.2617 0.5003 0.5000; 0.2617 0.0003 0.5000; 0.3607 0.7503 0.4329; 0.3607 0.2503 0.4329; 0.8562 0.2507 0.4262; 0.8562 0.7507 0.4262; 0.7000 0.5006 0.3557; 0.7000 0.0006 0.3557; 0.1903 0.0004 0.3547; 0.1903 0.5004 0.3547; 0.7009 0.7506 0.2830; 0.7009 0.2506 0.2830; 0.2295 0.2505 0.2806; 0.2295 0.7505 0.2806", "Hf": "0.4505 0.0003 0.7059; 0.4505 0.5003 0.7059; 0.9620 0.2504 0.6557; 0.9620 0.7504 0.6557; 0.5485 0.5003 0.5670; 0.5485 0.0003 0.5670; 0.0582 0.2503 0.5000; 0.0582 0.7503 0.5000; 0.5485 0.5003 0.4330; 0.5485 0.0003 0.4330; 0.9621 0.2505 0.3443; 0.9621 0.7505 0.3443; 0.4505 0.5005 0.2941; 0.4505 0.0005 0.2941"}}, "run_times": ["a crystal's r²SCAN+rVV10 relaxation in VASP, with steps from PET-MAD, 6 runs (12 atoms): 264 to 519 s each on 8 vCPUs (AMD EPYC).", "a search of the faces with the learned potential PET-MAD, 2 runs (42 atoms): 183 to 649 s each on 16 vCPUs (AMD EPYC, Intel Xeon).", "a film's r²SCAN+rVV10 relaxation in VASP, with steps from PET-MAD, 3 runs (42 atoms): 258 to 647 s each on 16 vCPUs (AMD EPYC, Intel Xeon).", "relaxations with the learned potential PET-MAD, 2 runs (42 atoms): 51 to 57 s each on 8 vCPUs (AMD EPYC).", "a film's single points in VASP, in r²SCAN+rVV10, r²SCAN, PBEsol and the LDA, with Bader's charges by critic2 (42 atoms): 337 s on 16 vCPUs (AMD EPYC).", "a film's one-shot HSE06 single point in VASP, after one in r²SCAN+rVV10 (42 atoms): 441 s on 16 vCPUs (AMD EPYC).", "a film's HSE06 single point in VASP, after one in r²SCAN+rVV10 (42 atoms): 2,123 s on 32 vCPUs (AMD EPYC).", "a crystal's single points in VASP, in r²SCAN+rVV10, r²SCAN, PBEsol and the LDA, with Bader's charges by critic2, 2 runs (12 atoms): 150 to 288 s each on 8 vCPUs (AMD EPYC).", "a crystal's one-shot HSE06 single point in VASP, after one in r²SCAN+rVV10, 3 runs (12 atoms): 135 to 212 s each on 8 vCPUs (AMD EPYC).", "a crystal's HSE06 single point in VASP, after one in r²SCAN+rVV10, 3 runs (12 atoms): 583 to 969 s each on 32 vCPUs (AMD EPYC).", "a crystal's r²SCAN+rVV10 relaxation in VASP, with steps from PET-MAD, 3 runs (12 to 24 atoms): 415 to 482 s each on 16 vCPUs (AMD EPYC).", "a crystal's single points in VASP, in r²SCAN+rVV10, r²SCAN, PBEsol and the LDA, with Bader's charges by critic2 (12 atoms): 176 s on 16 vCPUs (AMD EPYC)."]}